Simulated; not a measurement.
{"formula": "Na3PS4", "space_group": "P-42_1c", "property": "relaxed structure and ground state", "method": {"name": "LAK", "program": "VASP 6.6.1", "in_general": "The crystal is relaxed with density functional theory in VASP, a plane-wave PAW code, using LAK, a meta-GGA functional, with spin. DFT starts from a learned potential's guess (PET-MAD or PET-OMat) where that lies near the starting structure, and from the starting structure too where the guess goes far. A few collinear magnetic orders are tried wherever a moment survives, and the relaxation keeps the starting symmetry unless such an order lowers it. All this is at 0 K, for perfectly ordered crystals, without zero-point energy, spin–orbit coupling, a Hubbard U or long-range dispersion forces. VASP gives the energies, forces and stresses, and our own optimiser moves the atoms and the cell, with the stress corrected for the finite cutoff."}, "structure": {"cell": {"a": 6.915, "c": 7.107}, "sites": [["Na", "2a", 0, 0, 0], ["Na", "4d", 0, 0.5, 0.0908], ["P", "2b", 0, 0, 0.5], ["S", "8e", 0.1503, 0.1921, 0.3352]], "relaxed_in": "LAK", "starting_structure": "a measured one from the Crystallography Open Database", "before_relaxation": {"space_group": "P-42_1c", "cell": {"a": 6.959, "c": 7.083}, "sites": [["Na", "2a", 0, 0, 0], ["Na", "4d", 0, 0.5, 0.0719], ["P", "2b", 0, 0, 0.5], ["S", "8e", 0.1545, 0.1859, 0.3339]]}}, "values": {"volume_Å3_per_atom": 21.24, "density_g_per_cm3": 2.23, "formation_energy_eV_per_atom": -1.079, "band_gap_eV": 2.95, "least_direct_gap_eV": 2.95, "magnetic_order": "none"}, "measured": ["Measured at 300 K: a = 6.959 Å and c = 7.083 Å (Nishimura et al., Journal of Materials Chemistry A, 2017; COD 7229732). The relaxed volume is 0.9% smaller. In the measured cell, the relaxed fractional coordinates put every atom within 0.14 Å of its measured place."], "notes_on_the_results": {"notes": ["Relaxed Na₃PS₄: space group P-42_1c, 16 atoms in the primitive cell, 21.24 Å³ per atom, 2.23 g/cm³", "Neighbours: Na1 has 8 S (4 at 2.92 and 4 at 3.43 Å) [NaS₈ triangular dodecahedron]. Na2 has 6 S (2 at 2.81, 2 at 2.94 and 2 at 2.98 Å). P has 4 S at 2.05 Å. S has 1 P at 2.05 Å and 5 Na (4 at 2.81 to 2.98 and 1 at 3.43 Å). The shortest Na–Na distance is 3.52 Å and Na–P 3.52 Å.", "Formation energy: −1.079 eV per atom, from bcc Na (space group Im-3m), black P (space group Cmce; measured enthalpies usually start from red P or else from white P, which lies higher) and orthorhombic S₈ (space group Fddd).", "Magnetism: no moments survive from a start with parallel spins.", "Band gap (LAK): 2.95 eV, direct, at Γ."]}, "run_times": {"this_calculation": ["VASP, LAK single point, 2 runs (16 atoms): 5.3 min (54 k-points) and 5.8 min (3×3×3 k-mesh, spin-polarised, light settings) on 4 vCPUs (AMD EPYC).", "The learned potential PET-OMat, finite-difference Hessian to precondition DFT's relaxation (16 atoms): 10 s on 4 vCPUs (AMD EPYC).", "VASP, LAK relaxation (16 atoms, 3×3×3 k-mesh, 3 steps): 3.4 min on 16 vCPUs (AMD EPYC).", "VASP, LAK single point with band energies (16 atoms, 36 k-points, bands at 45 k-points): 3.8 min on 16 vCPUs (AMD EPYC).", "Together these used 2.7 vCPU-hours."]}}